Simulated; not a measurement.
{"formula": "SrAg2F8", "space_group": "I422", "property": "elastic stiffness", "method": {"name": "r²SCAN, from the stresses under strains of about 1% with the atoms relaxed, at 0 K", "program": "dft", "known_error": "In our tests of r²SCAN on semiconductors and insulators without moments, the bulk modulus was typically 6% from the measured one (167 crystals), and the shear modulus 4%, mostly too high (57)."}, "notes": ["The constants are the independent ones, in Voigt's notation, with x along a and y in the plane of a and b.", "The first three moduli are a polycrystal's, as Hill's means of Reuss's and Voigt's bounds, and they give the sound speeds and the Debye temperature. The hydrostatic bulk modulus is a single crystal's, in the limit of zero pressure. The minimum conductivity is Cahill's estimate of what vibrations alone would carry in the same solid fully disordered, at high temperature, and isn't the crystal's.", "An elastically stable crystal can still have unstable vibrations.", "The remaining notes are on the crystal's structure and ground state.", "In our tests on oxides and fluorides of Cu or Ag that is beyond divalent, the gap in r²SCAN was typically 45 to 65% narrower than HSE06's, which may itself be too wide."], "structure": {"cell": {"a": 5.582, "c": 11.26}, "sites": [["Ag", "4d", 0, 0.5, 0.25], ["Sr", "2a", 0, 0, 0], ["F", "16k", 0.1703, 0.3194, 0.8684]], "relaxed_in": "r²SCAN", "starting_structure": "a calculated one, made by putting other elements into a structure from the Materials Project or the Crystallography Open Database and relaxing it with the learned potential PET-OMat"}, "values": {"bulk_modulus_GPa": 32.3, "shear_modulus_GPa": 11.3, "young_modulus_GPa": 30.4, "poisson_ratio": 0.34, "elastically_stable": true, "elastic_constants_GPa": {"C11": 37.4, "C12": 29.1, "C13": 24.9, "C33": 63.3, "C44": 13.0, "C66": 18.7}, "density_g_per_cm3": 4.31, "hydrostatic_bulk_modulus_GPa": 31.7, "bulk_modulus_bounds_GPa": [31.7, 32.9], "shear_modulus_bounds_GPa": [9.7, 12.9], "universal_anisotropy_index": 1.7, "bulk_over_shear_modulus": 2.86, "young_moduli_along_x_y_z_GPa": [14.1, 14.1, 44.7], "linear_compressibilities_along_x_y_z_per_TPa": [12.9, 12.9, 5.62], "longitudinal_sound_speed_km_per_s": 3.32, "transverse_sound_speed_km_per_s": 1.62, "mean_sound_speed_km_per_s": 1.82, "debye_temperature_K": 215, "minimum_lattice_thermal_conductivity_W_per_m_K": 0.58}, "ground_state": {"method": "r²SCAN", "program": "dft", "energy_above_hull_meV_per_atom": 0, "magnetic_order": "none"}, "run_times": {"this_property": ["r²SCAN relaxation in a fixed cell for the elastic constants, 4 runs (11 atoms, 147 k-points): from 27 s to 55 s (both of those: 5 steps) on 4 vCPUs, summing to 2.9 min.", "r²SCAN relaxation in a fixed cell for the elastic constants (11 atoms, 147 k-points, 1 step): 7 s on 16 vCPUs (AMD EPYC).", "Together these used 14 vCPU-minutes."]}}